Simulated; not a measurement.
{"material": "amorphous SiO₂/largely crystalline HfO₂ with an oxide layer of 75% Sm and 25% Al", "family": "dipole layers between amorphous silica and largely crystalline hafnia", "design": {"dopant": "Sm", "codopant": "Al", "share": 25}, "added_cations_1e14_per_cm2": {"Al": 1.81, "Sm": 5.44}, "method": "Learned potentials made this structure. NEP89 quenched the two films, and PET-MAD relaxed them, and then, with every mass set to 25 u, melted the middle of the stack at 5000 K, held it at 3200 K for 4.5 ps, cooled it to 1400 K in 9 ps and then to 100 K, and relaxed it. r²SCAN in our DFT code at 500 eV (PAW, Γ point, dipole correction) then relaxed it for up to 12 steps, towards 0.12 eV/Å. Atoms tagged 0 stayed where the potentials put them, and those tagged 2 moved as one body. The undoped stacks' and crystalline oxides' values were calculated beforehand in our DFT code, with the same PAW files. A threshold shift is the vacuum step of a blank, which is the same stack with a layer of HfO₂, less this stack's. The learned potential is poor for open 4f shells, so it melted Y in place of Sm, and only the DFT relaxation tells the two apart. There Sm is trivalent, with its 4f electrons held in the core, so their levels are left out of the gap.", "check_against_measurements": "This method missed its check: for six elements, differences between mean shifts were 0.32 V off, where 0.25 was allowed and predicting no change gives 0.44. That supports a large change's direction, and not its size. The other quantities are unchecked. Measured with Al alone, in other stacks: +40 mV for each 10¹⁴/cm² (Suarez-Segovia et al., IEEE Electron Device Letters), and +0.12 V for 0.56 nm of its oxide (Zheng et al., IEEE Transactions on Electron Devices, 2022). No measured shift was compared for Sm.", "limits": "There is no silicon channel, gate metal or fixed charge, and the layer was put at the interface by hand. The potentials have no explicit long-range electrostatics. PET-MAD's energies favour large dipoles more than r²SCAN's do, so it probably exaggerates differences between layers. The slab's free faces can set its gap. The melt's height is fixed by an assumed volume for each oxide, which the added thickness mostly repeats.", "note": "This is one small glass. Its step scatters from glass to glass by 0.6 to 1.2 V, depending on the layer, so only the mean of many is a prediction. A state's shares are as our DFT code divides it among the atoms, and another division would give other shares.", "caution": "Some of these results are doubtful; see the notes after them.", "zero_of_the_shifts": "The blank only adds HfO₂ to HfO₂, which should shift nothing, yet its vacuum step lies 0.26 ± 0.05 V from that of the stack with no layer, for an unknown cause. So the zero of these shifts is unsure by about that much, and those from the blank were mostly more negative than the measured ones.", "threshold_shift_of_all_cells_V": {"mean": -0.41, "standard_error": 0.08, "cells": 128, "mean_from_the_stack_with_no_layer": -0.145}, "r2SCAN": {"vacuum_step_hafnia_less_silica_eV": -0.239, "slab_gap_eV": 4.225, "highest_filled_state_shares": {"O": 0.95, "Si": 0.0, "Hf": 0.03, "Sm": 0.02, "Al": 0.0}, "lowest_empty_state_shares": {"O": 0.71, "Si": 0.27, "Hf": 0.0, "Sm": 0.02, "Al": 0.0}, "threshold_shift_V": -1.622, "largest_force_left_eV_per_angstrom": 0.098, "dopants": {"Al": {"effective_coordination_number": 4.22, "oxygen_bond_angstrom": 1.793, "share_of_its_oxygens_on_Si": 0.12, "share_of_its_oxygens_on_Hf": 0.5}, "Sm": {"effective_coordination_number": 5.38, "oxygen_bond_angstrom": 2.336, "share_of_its_oxygens_on_Si": 0.31, "share_of_its_oxygens_on_Hf": 0.62}}, "Si_O_Si_bridges": 44, "oxygens_on_one_Si": 7, "O_O_bonds": 0}, "structure_from_the_learned_potentials": {"cell_angstrom": [10.5, 10.5, 29.0], "elements": "O O O O Si O Si O O O O O Si O O Si Si Si O Si Si O O O Si O Si O O Si O O O Si O O O O O Si Si O O Si O O O O O Si Si O O O O O O Si Si O Si O O O Si Si O O Si O O Si O Hf Hf O O O O O O O O O O O O Hf O O Hf Hf O O O Hf Hf O O Hf O Hf Hf O Hf Hf Hf Hf O O Hf O Hf O O O O O O O O O O Hf O O O O Hf Hf Hf Hf O O O O Hf O Hf O O Hf O O O O O O O O O O Sm Sm O Al O O Sm O Sm Sm Al Sm", "tags": "01001111001000010100011011110001001000001110110010001011111100011010110121211222221112211222122211121112112111222212111121112122211212222221211111111111111111111111", "positions_angstrom": [[7.958, 3.794, 7.603], [6.342, 8.774, 9.948], [5.118, 6.359, 5.303], [9.864, 5.05, 6.052], [3.066, 9.274, 9.616], [0.652, 2.962, 9.682], [3.226, 4.281, 11.125], [7.778, 0.349, 12.873], [9.252, 0.925, 7.755], [0.346, 1.408, 5.622], [4.747, 4.076, 11.594], [6.62, 9.999, 7.617], [1.799, 3.466, 8.566], [5.679, 4.941, 7.392], [5.818, 0.955, 5.444], [0.823, 8.883, 11.446], [1.825, 1.175, 6.299], [5.544, 8.663, 11.344], [1.164, 7.209, 6.51], [4.845, 2.131, 5.995], [5.746, 4.946, 5.759], [6.421, 3.691, 9.658], [6.675, 2.363, 11.882], [1.703, 10.051, 6.305], [0.158, 1.804, 10.709], [2.872, 5.86, 11.097], [7.706, 6.545, 11.804], [7.231, 4.979, 11.855], [5.318, 7.782, 7.633], [0.31, 5.913, 7.084], [3.46, 8.271, 5.958], [2.298, 3.701, 12.312], [8.858, 8.914, 8.784], [5.643, 9.071, 8.566], [3.94, 8.126, 10.694], [2.117, 8.838, 8.384], [7.311, 4.863, 5.295], [4.976, 3.59, 5.243], [1.847, 2.175, 7.587], [2.095, 8.552, 6.785], [9.406, 7.506, 9.39], [3.202, 1.6, 13.797], [7.807, 0.586, 10.1], [9.296, 1.217, 6.125], [8.661, 7.081, 12.938], [3.057, 3.76, 9.566], [4.357, 10.012, 8.884], [9.771, 6.56, 8.11], [8.305, 6.748, 10.286], [6.4, 3.652, 8.076], [5.002, 7.804, 6.033], [8.697, 2.614, 5.549], [0.172, 7.902, 10.336], [8.28, 0.032, 5.576], [10.344, 0.379, 9.949], [9.275, 2.213, 11.48], [1.819, 7.939, 12.39], [8.985, 0.031, 9.09], [7.914, 1.303, 11.591], [10.463, 9.541, 12.605], [6.719, 10.214, 5.98], [3.318, 1.574, 5.721], [5.481, 2.404, 7.505], [1.234, 1.484, 11.875], [1.915, 2.31, 13.092], [8.514, 4.124, 6.107], [2.037, 9.786, 10.717], [6.064, 8.851, 5.355], [6.297, 3.82, 11.251], [6.303, 7.413, 11.991], [1.253, 4.799, 7.817], [3.16, 7.168, 11.959], [6.315, 2.414, 21.933], [9.036, 9.382, 19.647], [7.78, 2.412, 23.326], [4.09, 3.83, 15.577], [10.245, 4.058, 19.866], [1.062, 5.915, 21.936], [1.062, 9.419, 21.933], [1.065, 2.418, 21.943], [9.038, 9.428, 21.736], [3.826, 7.668, 23.692], [10.205, 5.936, 17.986], [3.624, 9.266, 14.999], [8.501, 7.891, 16.153], [6.632, 4.16, 23.755], [3.789, 9.429, 21.737], [2.735, 2.488, 15.851], [10.266, 2.021, 17.795], [3.824, 4.166, 23.703], [5.202, 7.663, 22.227], [7.785, 5.912, 23.325], [4.926, 5.605, 17.993], [1.387, 7.667, 23.745], [9.04, 2.416, 21.744], [5.196, 0.665, 22.225], [8.948, 2.356, 19.424], [7.682, 2.726, 17.788], [7.834, 0.451, 18.952], [10.446, 0.668, 22.228], [5.087, 0.724, 20.106], [6.352, 1.037, 17.479], [4.06, 9.588, 19.577], [6.638, 7.663, 23.751], [3.767, 5.818, 19.611], [6.391, 4.171, 18.524], [7.785, 9.416, 23.322], [3.691, 2.392, 19.633], [10.254, 0.703, 20.055], [2.562, 0.63, 19.864], [2.534, 5.915, 23.322], [6.312, 9.414, 21.937], [2.533, 2.416, 23.33], [9.072, 4.167, 23.699], [2.381, 2.352, 18.002], [1.381, 0.665, 23.754], [1.112, 7.728, 15.588], [5.321, 9.635, 17.768], [1.61, 4.19, 16.397], [1.952, 0.453, 16.287], [9.072, 0.664, 23.7], [7.802, 7.88, 19.19], [5.029, 4.183, 20.141], [8.854, 5.98, 19.545], [6.629, 0.665, 23.751], [6.301, 9.108, 14.54], [3.823, 0.668, 23.699], [1.384, 4.169, 23.757], [10.45, 7.668, 22.223], [1.247, 0.521, 18.332], [10.267, 7.701, 16.953], [10.448, 4.164, 22.231], [4.644, 7.676, 20.028], [9.039, 5.918, 21.739], [9.077, 7.669, 23.692], [3.792, 5.912, 21.739], [2.534, 9.419, 23.32], [3.79, 2.42, 21.745], [5.197, 4.161, 22.23], [7.552, 5.697, 17.948], [6.313, 5.911, 21.94], [1.16, 4.391, 18.327], [2.533, 4.128, 19.827], [0.946, 2.435, 14.415], [9.94, 10.21, 15.214], [4.074, 7.1, 13.239], [5.149, 2.52, 18.196], [7.765, 4.118, 19.966], [7.295, 1.076, 15.711], [2.773, 9.431, 18.038], [2.332, 6.092, 18.231], [10.121, 7.62, 20.171], [6.566, 7.542, 17.277], [1.413, 9.57, 14.472], [5.052, 7.027, 15.796], [3.663, 10.062, 16.584], [4.581, 1.035, 16.141], [10.385, 9.397, 18.079], [9.475, 1.649, 15.727], [5.121, 9.898, 12.203], [5.602, 0.628, 14.044], [8.473, 8.976, 14.036], [4.862, 8.109, 14.474], [3.389, 5.707, 16.219]]}, "structure_after_r2SCAN": {"cell_angstrom": [10.5, 10.5, 29.0], "elements": "O O O O Si O Si O O O O O Si O O Si Si Si O Si Si O O O Si O Si O O Si O O O Si O O O O O Si Si O O Si O O O O O Si Si O O O O O O Si Si O Si O O O Si Si O O Si O O Si O Hf Hf O O O O O O O O O O O O Hf O O Hf Hf O O O Hf Hf O O Hf O Hf Hf O Hf Hf Hf Hf O O Hf O Hf O O O O O O O O O O Hf O O O O Hf Hf Hf Hf O O O O Hf O Hf O O Hf O O O O O O O O O O Sm Sm O Al O O Sm O Sm Sm Al Sm", "tags": "01001111001000010100011011110001001000001110110010001011111100011010110121211222221112211222122211121112112111222212111121112122211212222221211111111111111111111111", "positions_angstrom": [[7.958, 3.794, 7.603], [6.36, 8.74, 9.929], [5.118, 6.359, 5.303], [9.864, 5.05, 6.052], [3.096, 9.232, 9.603], [0.655, 2.985, 9.667], [3.295, 4.248, 11.053], [7.853, 0.298, 12.732], [9.252, 0.925, 7.755], [0.346, 1.408, 5.622], [4.826, 4.182, 11.522], [6.62, 9.999, 7.617], [1.799, 3.466, 8.566], [5.679, 4.941, 7.392], [5.818, 0.955, 5.444], [0.859, 8.849, 11.372], [1.825, 1.175, 6.299], [5.564, 8.506, 11.302], [1.164, 7.209, 6.51], [4.845, 2.131, 5.995], [5.746, 4.946, 5.759], [6.469, 3.654, 9.647], [6.665, 2.319, 11.849], [1.703, 10.051, 6.305], [0.162, 1.804, 10.667], [2.815, 5.791, 11.012], [7.787, 6.461, 11.774], [7.367, 4.881, 11.846], [5.318, 7.782, 7.633], [0.31, 5.913, 7.084], [3.46, 8.271, 5.958], [2.447, 3.594, 12.242], [8.858, 8.914, 8.784], [5.643, 9.071, 8.566], [3.951, 8.024, 10.599], [2.117, 8.838, 8.384], [7.311, 4.863, 5.295], [4.976, 3.59, 5.243], [1.847, 2.175, 7.587], [2.095, 8.552, 6.785], [9.405, 7.501, 9.375], [3.284, 1.366, 13.612], [7.794, 0.608, 10.02], [9.296, 1.217, 6.125], [8.767, 7.006, 12.864], [3.108, 3.71, 9.506], [4.357, 10.012, 8.884], [9.771, 6.56, 8.11], [8.309, 6.714, 10.239], [6.4, 3.652, 8.076], [5.002, 7.804, 6.033], [8.697, 2.614, 5.549], [0.205, 7.878, 10.266], [8.28, 0.032, 5.576], [10.357, 0.374, 9.912], [9.271, 2.238, 11.397], [1.831, 7.87, 12.293], [8.992, 0.024, 9.073], [7.933, 1.301, 11.51], [10.519, 9.543, 12.5], [6.719, 10.214, 5.98], [3.318, 1.574, 5.721], [5.481, 2.404, 7.505], [1.251, 1.456, 11.794], [2.038, 2.205, 12.99], [8.514, 4.124, 6.107], [2.088, 9.77, 10.699], [6.064, 8.851, 5.355], [6.356, 3.8, 11.237], [6.332, 7.256, 11.929], [1.253, 4.799, 7.817], [3.155, 7.083, 11.878], [6.712, 2.306, 21.712], [9.384, 9.268, 19.442], [8.177, 2.303, 23.105], [4.296, 3.69, 15.213], [10.622, 3.964, 19.732], [1.459, 5.806, 21.715], [1.459, 9.31, 21.712], [1.462, 2.309, 21.722], [9.435, 9.319, 21.514], [4.223, 7.56, 23.471], [10.554, 5.773, 17.796], [3.908, 9.135, 14.921], [8.924, 7.799, 16.053], [7.029, 4.051, 23.534], [4.186, 9.32, 21.516], [2.977, 2.387, 15.713], [10.671, 2.046, 17.718], [4.221, 4.058, 23.482], [5.599, 7.554, 22.005], [8.182, 5.803, 23.104], [5.28, 5.496, 17.739], [1.784, 7.559, 23.524], [9.437, 2.307, 21.523], [5.593, 0.556, 22.004], [9.302, 2.268, 19.269], [8.062, 2.61, 17.567], [8.197, 0.349, 18.754], [10.843, 0.559, 22.007], [5.478, 0.619, 19.857], [6.643, 0.919, 17.356], [4.409, 9.479, 19.392], [7.034, 7.554, 23.53], [4.141, 5.721, 19.37], [6.766, 4.08, 18.303], [8.182, 9.308, 23.101], [4.073, 2.307, 19.433], [10.618, 0.592, 19.862], [2.94, 0.549, 19.696], [2.931, 5.806, 23.101], [6.709, 9.305, 21.715], [2.93, 2.307, 23.109], [9.469, 4.058, 23.478], [2.741, 2.272, 17.846], [1.777, 0.556, 23.533], [1.456, 7.627, 15.431], [5.604, 9.536, 17.573], [1.863, 4.049, 16.237], [2.255, 0.363, 16.186], [9.468, 0.555, 23.479], [8.164, 7.748, 19.05], [5.419, 4.098, 19.916], [9.217, 5.883, 19.349], [7.026, 0.556, 23.53], [6.519, 9.023, 14.458], [4.219, 0.559, 23.478], [1.781, 4.06, 23.536], [10.846, 7.559, 22.002], [1.584, 0.436, 18.212], [10.68, 7.576, 16.852], [10.845, 4.056, 22.01], [5.028, 7.566, 19.791], [9.436, 5.809, 21.518], [9.473, 7.56, 23.471], [4.189, 5.804, 21.518], [2.93, 9.311, 23.099], [4.186, 2.311, 21.523], [5.594, 4.052, 22.009], [7.936, 5.58, 17.735], [6.71, 5.802, 21.719], [1.508, 4.246, 18.191], [2.921, 4.033, 19.649], [1.136, 2.382, 14.323], [10.216, 10.284, 15.141], [4.088, 7.007, 13.139], [5.506, 2.46, 17.981], [8.132, 4.007, 19.758], [7.5, 0.954, 15.567], [3.069, 9.298, 17.91], [2.664, 5.983, 18.036], [10.527, 7.515, 19.924], [6.866, 7.433, 17.044], [1.687, 9.621, 14.313], [5.45, 6.793, 15.432], [3.949, 9.952, 16.474], [4.797, 0.964, 16.052], [10.736, 9.323, 17.898], [9.666, 1.774, 15.672], [5.098, 9.672, 12.221], [5.737, 0.61, 13.941], [8.71, 8.978, 14.006], [5.108, 8.013, 14.27], [3.598, 5.664, 15.882]]}, "notes_on_the_results": {"known_limit": "Where our DFT code holds a lanthanide's 4f shell in the core, it uses pslibrary's PAW files with an added f projector. That projector was set by agreement with VASP, so a repeat in VASP isn't wholly independent. "}, "run_times": ["melt and quench of 2 cells with the learned potential PET-MAD, 64 runs (164 atoms): 2,030 to 4,439 s each on 4 vCPUs (AMD EPYC, Intel Xeon).", "r²SCAN relaxation in our DFT code, 128 runs (164 atoms): 111 to 1,265 s each on 16 vCPUs (AMD EPYC, Intel Xeon).", "HSE06 single point in our DFT code, 4 runs (164 atoms): 467 to 897 s each on 16 vCPUs (AMD EPYC, Intel Xeon)."]}